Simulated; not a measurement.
{"formula": "Ca2CoSi2O7", "space_group": "P-42_1m", "property": "surface energy and band edges", "of": {"face": "(1 0 1)", "terminations": ["O (out of SiO3), with Ca at 0.26 Å, SiO2 (out of SiO3) at 1.28 Å and O at 1.49 Å beneath it as cut", "O (out of SiO3), with Ca at 0.26 Å, SiO2 (out of SiO3) at 1.28 Å and O at 1.49 Å beneath it as cut"]}, "method": {"name": "r²SCAN+U (U = 2.3 eV on Co) on a slab", "program": "dft"}, "notes": ["Those differ slightly, which adds to the error of any difference between the runs, and can by itself fail a check.", "The cut isn't flat, but goes round some atoms.", "The cut breaks 19.2 Ca–O (2.43 to 2.75 Å) and 2.7 Co–O (1.95 Å) bonds per nm², for the two new faces together.", "The slab's two sides end in the same planes, but their atoms may lie differently, so its energy and stress are their means, and any pair of numbers has one for each.", "The slab is bare and stoichiometric. A learned potential (PET-OMat) chose its cut and starting positions, from which r²SCAN+U relaxed it.", "The remaining notes are on the crystal's structure and ground state.", "In our tests on oxides, the gap in r²SCAN with a U missed measured ones by 0.5 eV on average, and was about as often too wide as too narrow.", "r²SCAN+U can choose the wrong magnetic order, or give one to a crystal that really has none."], "caution": "Some of these results are doubtful; see the notes after them.", "values": {"mean_surface_energy_J_per_m2": null, "ionisation_energy_eV": null, "electron_affinity_eV": null}, "structure": {"cell": {"a": 7.832, "c": 5.004}, "sites": [["Ca", "4e", 0.1692, 0.6692, 0.4992], ["Co", "2a", 0, 0, 0], ["Si", "4e", 0.3592, 0.8592, 0.0699], ["O", "2c", 0, 0.5, 0.8149], ["O", "4e", 0.3571, 0.8571, 0.7507], ["O", "8f", 0.0817, 0.1863, 0.7755]], "relaxed_in": "r²SCAN+U (U = 2.3 eV on Co)", "starting_structure": "a calculated one from the Materials Project", "slab": {"atoms": 72, "thickness_A": 12.6, "surface_cell": {"a": 7.83, "b": 9.29, "gamma": 90.0}}}, "ground_state": {"method": "r²SCAN+U", "program": "dft", "energy_above_hull_meV_per_atom": 15, "magnetic_order": "antiferromagnetic"}, "notes_on_the_results": {"notes": ["More than 3.5 Å below the face, neighbouring atoms move 0.7 Å against each other as the slab relaxes, so it may no longer be a piece of this crystal. So its figures are unreliable, and none is given as a value.", "In the slab, the orbitals that have a U started from the crystal's own filling. The free atoms were slightly shaken. Some or all of the outer Co ions ended in another filling than the crystal's. The outer ions' other fillings weren't searched, and one may lie lower."], "on_the_method": {"known_error": "None applies, since it gives no value."}}, "run_times": {"this_property": ["The learned potential PET-OMat, first guess at the structure, which DFT may not use (24 atoms): 10 s on 4 vCPUs (Intel Xeon).", "The learned potential PET-OMat, screening and relaxations of candidate slabs, 4 runs: from 4.5 min (at most 96 atoms, 1 face) to 11 min (at most 96 atoms, 8 faces) on 16 vCPUs, summing to 28 min.", "r²SCAN+U relaxation in a fixed cell, 10 runs (spin-polarised): from 31 s (24 atoms, 40 k-points, 6 steps) to 8.3 min (72 atoms, 6 k-points, cell with vacuum, 19 steps) on 16 vCPUs (AMD EPYC), summing to 31 min.", "r²SCAN+U single point, 3 runs (24 atoms, spin-polarised): from 51 s (40 k-points) to 58 s (48 k-points) on 4 vCPUs (AMD EPYC), summing to 2.7 min.", "r²SCAN+U single point, 12 runs (spin-polarised): from 32 s (48 atoms, 6 k-points, cell with vacuum) to 2.8 min (144 atoms, 4 k-points, cell with vacuum) on 16 vCPUs (AMD EPYC), summing to 16 min.", "r²SCAN+U single point with band energies, 3 runs (spin-polarised, cell with vacuum): from 2.8 min (72 atoms, 8 k-points, bands at 22 k-points) to 8.4 min (144 atoms, 4 k-points, bands at 14 k-points) on 16 vCPUs (AMD EPYC), summing to 16 min.", "r²SCAN+U single point with band energies, 2 runs (24 atoms, bands at 1 k-point, spin-polarised): 20 s (16 k-points) and 29 s (36 k-points) on 4 vCPUs (AMD EPYC).", "HSE06 single point (24 atoms, 16 k-points, spin-polarised): 34 s on 16 vCPUs (AMD EPYC).", "HSE06 single point, 2 runs (48 atoms, 6 k-points, spin-polarised, cell with vacuum): 79 min to 2.7 h each on 16 vCPUs (AMD EPYC).", "r²SCAN+U relaxation in a fixed cell, with its SCF unconverged (96 atoms, 4 k-points, spin-polarised, cell with vacuum): 17 min on 16 vCPUs (AMD EPYC).", "r²SCAN+U relaxation in a fixed cell (96 atoms, 4 k-points, spin-polarised, cell with vacuum, 6 steps): 57 min on 32 vCPUs (AMD EPYC).", "HSE06 single point, unfinished (96 atoms, 4 k-points, spin-polarised, cell with vacuum): 5.0 h on 32 vCPUs (AMD EPYC).", "Together these used 284 vCPU-hours.", "These runs were for 4 cuts of its faces together."]}}